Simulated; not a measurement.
{"material": "amorphous SiO₂/largely crystalline HfO₂ with an oxide layer of 75% Mo and 25% Tc", "family": "dipole layers between amorphous silica and largely crystalline hafnia", "design": {"dopant": "Tc", "codopant": "Mo", "share": 75}, "added_cations_1e14_per_cm2": {"Mo": 5.44, "Tc": 1.81}, "method": "Learned potentials made this structure. NEP89 quenched the two films, and PET-MAD relaxed them, and then, with every mass set to 25 u, melted the middle of the stack at 5000 K, held it at 3200 K for 4.5 ps, cooled it to 1400 K in 9 ps and then to 100 K, and relaxed it. r²SCAN at 500 eV (PAW, Γ point, dipole correction) then relaxed it for up to 12 steps, towards 0.12 eV/Å. Atoms tagged 0 stayed where the potentials put them, and those tagged 2 moved as one body. The undoped stacks' and crystalline oxides' values were calculated beforehand in the DFT code, with the same PAW files. A threshold shift is the vacuum step of a blank, which is the same stack with a layer of HfO₂, less this stack's. In trials with Tc alone, no chain of bonds joined the silica to the hafnia in 8 of 11 cells. The shift of such a cell is that of two separate faces with the oxide between them, and not of a bonded gate stack.", "check_against_measurements": "This method missed its check: for six elements, differences between mean shifts were 0.32 V off, where 0.25 was allowed and predicting no change gives 0.44. That supports a large change's direction, and not its size. The other quantities are unchecked. No measured shift was compared for Mo. No measured shift was compared for Tc.", "limits": "There is no silicon channel, gate metal or fixed charge, and the layer was put at the interface by hand. The potentials have no explicit long-range electrostatics. PET-MAD's energies favour large dipoles more than r²SCAN's do, so it probably exaggerates differences between layers. The slab's free faces can set its gap. The melt's height is fixed by an assumed volume for each oxide, which the added thickness mostly repeats.", "note": "This is one small glass. Its step scatters from glass to glass by 0.6 to 1.2 V, depending on the layer, so only the mean of many is a prediction. A state's shares are as the DFT code divides it among the atoms, and another division would give other shares.", "zero_of_the_shifts": "The blank only adds HfO₂ to HfO₂, which should shift nothing, yet its vacuum step lies 0.26 ± 0.05 V from that of the stack with no layer, for an unknown cause. So the zero of these shifts is unsure by about that much, and those from the blank were mostly more negative than the measured ones.", "r2SCAN": {"vacuum_step_hafnia_less_silica_eV": -2.277, "slab_gap_eV": 1.548, "highest_filled_state_shares": {"O": 0.96, "Si": 0.01, "Hf": 0.02, "Mo": 0.0, "Tc": 0.0}, "lowest_empty_state_shares": {"O": 0.46, "Si": 0.0, "Hf": 0.03, "Mo": 0.01, "Tc": 0.5}, "threshold_shift_V": 0.5, "largest_force_left_eV_per_angstrom": 0.389, "dopants": {"Mo": {"effective_coordination_number": 4.06, "oxygen_bond_angstrom": 1.793, "share_of_its_oxygens_on_Si": 0.04, "share_of_its_oxygens_on_Hf": 0.62}, "Tc": {"effective_coordination_number": 4.17, "oxygen_bond_angstrom": 1.746, "share_of_its_oxygens_on_Si": 0.11, "share_of_its_oxygens_on_Hf": 0.67}}, "Si_O_Si_bridges": 45, "oxygens_on_one_Si": 6, "O_O_bonds": 0}, "structure_from_the_learned_potentials": {"cell_angstrom": [10.5, 10.5, 32.0], "elements": "O O Si O Si Si Si O O O O Si O O O O O O O Si O Si O Si O Si Si O O Si O Si O O O O O Si O O Si O Si Si O O Si O O O O Si Si O O O Si O Si O O O O O O O O Si O Si Si O O O O O Hf O O Hf Hf Hf O O Hf O O O O O Hf O O Hf Hf Hf Hf O O O O O Hf O Hf O O O Hf O O O O O O O Hf Hf Hf Hf Hf O Hf Hf O O O O O O Hf O O Hf O O O Hf O O Hf O O O O Mo Tc O Mo O O O O O O O Mo O O O Tc O O O O O O O Mo O O O O Mo Mo O O", "tags": "101011100100100101101010100100100100001110111010000001001110011101100010112121111111211222211212121111211221211222221111112121111111211112211111111111111111111111111111111111111", "positions_angstrom": [[3.433, 1.46, 10.306], [4.858, 1.587, 7.898], [4.978, 6.867, 9.802], [4.294, 5.002, 6.977], [0.049, 3.011, 12.082], [3.019, 2.182, 11.72], [7.47, 6.095, 13.409], [9.667, 4.363, 6.381], [8.791, 8.791, 8.524], [1.414, 2.112, 11.954], [9.619, 6.216, 8.044], [8.195, 3.984, 7.002], [4.359, 6.009, 11.024], [8.882, 0.385, 5.43], [7.023, 5.058, 6.646], [10.098, 3.346, 10.534], [2.601, 3.229, 6.165], [2.359, 7.327, 17.068], [7.483, 2.901, 10.806], [2.325, 1.642, 6.266], [4.085, 0.062, 19.292], [7.65, 1.052, 6.276], [5.825, 9.895, 12.42], [9.894, 7.629, 8.781], [3.89, 1.256, 12.732], [5.708, 5.776, 7.234], [1.197, 8.036, 6.505], [10.421, 8.842, 12.588], [0.794, 8.129, 8.102], [0.125, 5.529, 6.951], [5.741, 8.143, 10.443], [8.999, 10.402, 8.53], [2.305, 1.253, 7.869], [7.377, 4.537, 12.903], [0.942, 1.291, 5.523], [7.701, 0.554, 7.828], [5.988, 5.991, 8.821], [3.509, 1.893, 8.776], [6.46, 2.015, 12.956], [8.048, 8.81, 11.485], [3.759, 5.247, 12.343], [0.524, 9.231, 5.652], [6.493, 8.521, 11.821], [5.405, 0.828, 13.055], [0.366, 4.273, 13.02], [8.339, 3.732, 8.599], [1.375, 5.202, 13.872], [3.242, 3.494, 8.785], [4.696, 9.592, 7.342], [5.389, 7.23, 6.572], [7.774, 2.646, 6.223], [4.857, 0.524, 6.641], [4.173, 8.086, 7.249], [8.893, 6.662, 12.778], [3.883, 7.493, 8.743], [3.593, 0.827, 5.657], [8.763, 2.705, 9.83], [6.413, 7.214, 12.792], [9.357, 7.889, 11.811], [1.544, 5.079, 7.611], [6.196, 0.616, 5.742], [9.148, 2.423, 12.713], [3.54, 3.701, 11.85], [9.991, 7.414, 10.387], [0.556, 6.672, 5.884], [9.098, 1.06, 9.725], [2.032, 6.382, 19.569], [10.387, 0.167, 6.01], [2.803, 8.039, 6.389], [2.924, 4.26, 7.38], [7.638, 3.0, 12.421], [10.269, 0.291, 7.62], [5.096, 2.677, 23.291], [8.593, 1.062, 23.771], [6.18, 4.448, 24.746], [0.416, 0.376, 22.343], [1.906, 6.194, 25.723], [5.156, 6.266, 23.258], [2.869, 0.823, 22.083], [1.508, 2.357, 22.154], [4.097, 4.876, 15.652], [8.399, 7.929, 21.564], [6.953, 6.35, 18.652], [8.52, 7.865, 23.691], [9.591, 0.945, 25.501], [7.548, 2.664, 22.093], [4.044, 9.477, 16.741], [6.179, 0.947, 24.754], [8.377, 2.695, 25.848], [3.235, 7.946, 25.685], [7.068, 6.2, 24.128], [7.526, 1.104, 19.955], [7.483, 6.087, 22.132], [1.906, 9.691, 25.727], [4.1, 7.871, 23.872], [7.069, 2.696, 24.129], [0.301, 7.098, 16.53], [8.375, 6.189, 25.844], [6.253, 8.034, 20.936], [7.324, 4.288, 20.183], [8.062, 3.932, 17.511], [2.023, 3.807, 21.02], [9.592, 4.446, 25.488], [5.095, 9.619, 23.233], [6.835, 7.103, 16.724], [3.231, 0.943, 25.674], [0.154, 2.687, 24.785], [4.1, 8.07, 19.074], [7.069, 9.697, 24.132], [8.618, 4.462, 23.696], [9.19, 6.381, 20.468], [8.374, 9.691, 25.854], [0.153, 6.193, 24.788], [0.153, 9.691, 24.796], [6.178, 7.947, 24.755], [0.866, 4.44, 26.561], [4.206, 4.542, 23.807], [4.176, 0.925, 23.712], [4.775, 9.49, 20.914], [8.859, 4.415, 21.533], [5.836, 2.69, 20.929], [0.588, 0.758, 14.212], [9.591, 7.946, 25.497], [6.055, 5.927, 20.483], [3.233, 4.447, 25.673], [6.298, 8.598, 15.368], [8.845, 6.914, 17.083], [2.528, 9.539, 23.835], [6.801, 9.089, 17.925], [2.347, 4.376, 14.882], [8.878, 5.457, 18.625], [5.363, 0.832, 21.487], [0.865, 0.946, 26.57], [8.917, 1.029, 21.635], [0.27, 8.392, 18.385], [3.87, 1.619, 16.775], [10.034, 2.771, 22.007], [1.904, 2.692, 25.721], [0.864, 7.94, 26.568], [7.853, 9.832, 22.22], [1.437, 4.348, 19.131], [2.779, 6.171, 23.883], [4.863, 6.483, 16.682], [2.609, 2.86, 23.779], [9.35, 0.042, 17.648], [1.521, 9.417, 22.066], [3.323, 6.664, 18.414], [2.938, 4.878, 17.598], [0.471, 10.094, 18.773], [7.301, 6.128, 15.022], [4.848, 2.648, 19.145], [10.006, 4.111, 19.81], [2.322, 5.916, 12.733], [3.722, 8.616, 14.203], [0.56, 6.241, 14.797], [6.928, 1.212, 17.43], [10.127, 9.865, 14.165], [0.059, 8.879, 15.627], [5.54, 3.541, 16.045], [10.26, 0.824, 19.982], [4.763, 9.401, 15.248], [3.307, 8.419, 21.84], [4.611, 5.27, 13.737], [2.012, 2.463, 18.742], [5.248, 0.544, 14.702], [1.662, 9.611, 20.296], [8.474, 10.27, 14.259], [5.047, 4.417, 21.55], [3.567, 1.581, 18.424], [4.534, 5.606, 19.277], [8.629, 9.205, 19.854], [8.043, 2.487, 15.189], [1.754, 0.151, 17.803], [7.11, 2.776, 16.546], [7.857, 10.313, 18.614], [0.214, 8.269, 22.101], [0.255, 5.429, 17.787]]}, "structure_after_r2SCAN": {"cell_angstrom": [10.5, 10.5, 32.0], "elements": "O O Si O Si Si Si O O O O Si O O O O O O O Si O Si O Si O Si Si O O Si O Si O O O O O Si O O Si O Si Si O O Si O O O O Si Si O O O Si O Si O O O O O O O O Si O Si Si O O O O O Hf O O Hf Hf Hf O O Hf O O O O O Hf O O Hf Hf Hf Hf O O O O O Hf O Hf O O O Hf O O O O O O O Hf Hf Hf Hf Hf O Hf Hf O O O O O O Hf O O Hf O O O Hf O O Hf O O O O Mo Tc O Mo O O O O O O O Mo O O O Tc O O O O O O O Mo O O O O Mo Mo O O", "tags": "101011100100100101101010100100100100001110111010000001001110011101100010112121111111211222211212121111211221211222221111112121111111211112211111111111111111111111111111111111111", "positions_angstrom": [[3.49, 1.385, 10.282], [4.858, 1.587, 7.898], [4.967, 6.834, 9.794], [4.294, 5.002, 6.977], [0.091, 2.85, 12.006], [3.078, 2.054, 11.705], [7.597, 5.932, 13.337], [9.667, 4.363, 6.381], [8.791, 8.791, 8.524], [1.468, 1.963, 11.914], [9.619, 6.216, 8.044], [8.195, 3.984, 7.002], [4.376, 5.923, 10.996], [8.882, 0.385, 5.43], [7.023, 5.058, 6.646], [10.134, 3.281, 10.49], [2.601, 3.229, 6.165], [2.776, 6.742, 16.791], [7.486, 2.833, 10.77], [2.325, 1.642, 6.266], [4.559, -0.219, 18.983], [7.65, 1.052, 6.276], [5.879, 9.715, 12.495], [9.894, 7.629, 8.781], [3.951, 1.121, 12.723], [5.708, 5.776, 7.234], [1.197, 8.036, 6.505], [10.486, 8.705, 12.648], [0.794, 8.129, 8.102], [0.125, 5.529, 6.951], [5.756, 8.077, 10.47], [8.999, 10.402, 8.53], [2.305, 1.253, 7.869], [7.46, 4.364, 12.899], [0.942, 1.291, 5.523], [7.701, 0.554, 7.828], [5.988, 5.991, 8.821], [3.509, 1.893, 8.776], [6.538, 1.831, 12.941], [8.107, 8.71, 11.533], [3.823, 5.115, 12.302], [0.524, 9.231, 5.652], [6.555, 8.377, 11.831], [5.455, 0.673, 13.065], [0.4, 4.08, 12.982], [8.339, 3.732, 8.599], [1.448, 4.978, 13.803], [3.242, 3.494, 8.785], [4.696, 9.592, 7.342], [5.389, 7.23, 6.572], [7.774, 2.646, 6.223], [4.857, 0.524, 6.641], [4.173, 8.086, 7.249], [8.994, 6.493, 12.675], [3.883, 7.493, 8.743], [3.593, 0.827, 5.657], [8.774, 2.674, 9.794], [6.509, 7.029, 12.745], [9.428, 7.793, 11.807], [1.544, 5.079, 7.611], [6.196, 0.616, 5.742], [9.19, 2.231, 12.598], [3.615, 3.563, 11.833], [10.064, 7.41, 10.373], [0.556, 6.672, 5.884], [9.106, 1.029, 9.733], [2.411, 6.094, 19.343], [10.387, 0.167, 6.01], [2.803, 8.039, 6.389], [2.924, 4.26, 7.38], [7.688, 2.841, 12.373], [10.269, 0.291, 7.62], [5.58, 2.367, 23.0], [9.018, 0.768, 23.52], [6.626, 4.153, 24.474], [0.912, 0.143, 22.124], [2.351, 5.899, 25.451], [5.607, 5.987, 22.932], [3.401, 0.51, 21.764], [2.011, 2.136, 21.656], [4.2, 4.53, 15.585], [8.861, 7.621, 21.281], [7.269, 6.173, 18.588], [8.97, 7.556, 23.425], [10.036, 0.65, 25.228], [8.02, 2.367, 21.834], [3.97, 9.222, 16.615], [6.624, 0.652, 24.481], [8.822, 2.4, 25.575], [3.68, 7.651, 25.412], [7.514, 5.905, 23.856], [7.996, 0.779, 19.708], [7.926, 5.811, 21.864], [2.351, 9.396, 25.454], [4.54, 7.588, 23.601], [7.514, 2.402, 23.856], [0.62, 6.85, 16.446], [8.82, 5.895, 25.571], [6.642, 7.781, 20.792], [7.634, 4.055, 20.031], [8.155, 3.782, 17.268], [2.169, 3.982, 21.014], [10.038, 4.151, 25.216], [5.536, 9.345, 22.973], [7.078, 6.903, 16.637], [3.676, 0.648, 25.402], [0.599, 2.393, 24.512], [4.499, 7.73, 18.887], [7.514, 9.402, 23.859], [9.062, 4.168, 23.429], [9.698, 6.032, 20.257], [8.819, 9.396, 25.582], [0.598, 5.898, 24.515], [0.598, 9.396, 24.524], [6.623, 7.652, 24.483], [1.311, 4.146, 26.288], [4.628, 4.247, 23.498], [4.583, 0.648, 23.46], [5.197, 9.24, 20.69], [9.31, 4.112, 21.27], [6.262, 2.439, 20.755], [0.372, 0.68, 14.252], [10.036, 7.651, 25.224], [6.351, 5.683, 20.376], [3.678, 4.152, 25.4], [6.116, 8.206, 15.271], [9.134, 6.733, 16.964], [2.986, 9.278, 23.577], [7.025, 8.877, 17.692], [2.425, 4.138, 14.796], [9.15, 5.18, 18.423], [5.887, 0.532, 21.183], [1.31, 0.651, 26.298], [9.38, 0.752, 21.431], [0.766, 8.126, 18.261], [3.901, 1.618, 16.749], [10.527, 2.47, 21.742], [2.35, 2.398, 25.449], [1.31, 7.645, 26.296], [8.37, 9.523, 21.961], [1.731, 4.119, 19.016], [3.239, 5.886, 23.623], [5.182, 6.019, 16.673], [3.067, 2.511, 23.452], [9.715, -0.226, 17.397], [1.976, 9.173, 21.764], [3.758, 6.305, 18.242], [3.191, 4.305, 17.548], [0.806, 9.866, 18.48], [7.517, 5.979, 14.95], [5.28, 2.349, 18.975], [10.232, 3.67, 19.474], [2.369, 5.737, 12.687], [3.625, 8.56, 14.025], [0.629, 6.03, 14.703], [7.242, 0.957, 17.239], [10.287, 9.593, 14.299], [0.707, 8.714, 15.61], [5.726, 3.195, 15.756], [10.634, 0.44, 19.791], [4.707, 9.181, 15.132], [3.73, 8.125, 21.598], [4.675, 5.119, 13.702], [2.473, 2.078, 19.442], [5.3, 0.336, 14.706], [2.118, 9.408, 20.024], [8.616, 9.582, 14.678], [5.302, 4.107, 21.352], [3.89, 1.345, 18.415], [4.88, 5.193, 19.108], [8.934, 8.82, 19.508], [8.296, 2.25, 15.019], [2.087, 0.12, 17.657], [7.304, 2.521, 16.333], [8.195, 10.028, 18.366], [0.635, 8.049, 21.776], [0.555, 5.197, 17.676]]}, "run_times": ["melt and quench of 2 cells with the learned potential PET-MAD, 64 runs (177 atoms): 2,484 to 8,202 s each on 4 vCPUs (AMD EPYC, Intel Xeon).", "r²SCAN relaxation, 128 runs (177 atoms): 149 to 1,150 s each on 16 vCPUs (AMD EPYC, Intel Xeon).", "HSE06 single point, 4 runs (177 atoms): 838 to 1,922 s each on 16 vCPUs (AMD EPYC, Intel Xeon)."]}